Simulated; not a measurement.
{"formula": "Ba6ZrO8", "space_group": "Fm-3m", "property": "band gap", "method": {"name": "HSE06, without phonons or spin–orbit coupling, but for the values that name the coupling", "program": "dft", "known_error": "In our tests on 150 semiconductors to which it gave 1 to 4 eV, HSE06 missed the measured gap by 0.3 eV on average, and was up to about 1 eV too narrow in ionic ones."}, "notes": ["In our tests on 16 gaps under 4 eV, HSE06 with the coupling was 0.2 eV narrower than measured on average, and it can be 1 eV narrower in an ionic crystal."], "structure": {"cell": {"a": 10.775}, "sites": [["Ba", "24d", 0, 0.25, 0.25], ["Zr", "4a", 0, 0, 0], ["O", "8c", 0.25, 0.25, 0.25], ["O", "24e", 0.2005, 0, 0]], "relaxed_in": "r²SCAN", "starting_structure": "a calculated one from the Materials Project"}, "values": {"band_gap_eV": 4.0, "gap_type": "direct", "valence_top_at": "Γ", "conduction_bottom_at": "Γ", "least_direct_gap_eV": 4.0, "band_gap_with_spin_orbit_eV": 3.93}, "ground_state": {"method": "r²SCAN", "program": "dft", "energy_above_hull_meV_per_atom": 57, "band_gap_eV": 3.02, "magnetic_order": "none"}, "notes_on_the_results": {"notes": ["The gap with spin–orbit coupling is HSE06's, less the 0.07 eV that the coupling takes from the gap in r²SCAN on this structure."]}, "run_times": {"this_property": ["HSE06 single point with band energies (15 atoms, 16 k-points, bands at 2 k-points): 10 s on 16 vCPUs (AMD EPYC).", "r²SCAN+SOC single point with band energies (15 atoms, 3×3×3 k-mesh, with a search for the band edges over many further k-points): 6 s on 16 vCPUs (AMD EPYC).", "Together these used 4.3 vCPU-minutes.", "Of these, the runs added for a study of the band edges with spin–orbit coupling (methods run: r²SCAN+SOC) used 96 vCPU-seconds.", "A calculation may also rest on runs that weren't added for it."]}}